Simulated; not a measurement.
{"formula": "K2H7P3O9", "space_group": "P-1", "property": "refractive index and optical absorption", "method": {"name": "r²SCAN by independent particles, moved to HSE06's gap, without excitons, local fields, phonons or spin–orbit coupling", "program": "dft", "known_error": "In our tests on 54 crystals with direct gaps over 1.2 eV, it missed the refractive index measured below the gap by 3% on average, while Abbe numbers were about a quarter too high, and absorption near the edge was often only half the measured."}, "notes": ["The onsets share the error of HSE06's gap. In our tests on 19 crystals other than halides to which it gave over 6 eV, HSE06 missed the measured gap, mostly an edge of absorption, by 0.65 eV on average, and was usually too narrow.", "Coordinates of k are in the reciprocal axes of the conventional cell.", "The remaining notes are on the crystal's structure and ground state.", "The gap in r²SCAN is typically 20 to 30% too narrow, by our tests."], "values": {"refractive_index_at_long_wavelengths": 1.51, "electronic_permittivity": 2.27, "refractive_index_at_589_nm": 1.52, "refractive_index_at_589_nm_by_polarisation": {"at 43° from c": 1.5, "at 28° from b": 1.51, "at 42° from a": 1.54}, "birefringence_at_long_wavelengths": 0.04, "birefringence_at_589_nm": 0.041, "abbe_number": 73, "onset_of_direct_absorption_at_1_per_μm_eV": 8.35, "onset_above_band_gap_eV": 0.01, "onset_of_direct_absorption_at_10_per_μm_eV": 8.62, "direct_absorption_at_589_nm_per_μm": 0, "efficiency_of_an_ideal_solar_cell_0.5_μm_thick_by_direct_absorption_percent": 0.0}, "structure": {"cell": {"a": 7.601, "b": 8.504, "c": 8.984, "alpha": 78.63, "beta": 67.39, "gamma": 87.57}, "sites": [["K", "2i", 0.0871, 0.0784, 0.152], ["K", "2i", 0.1842, 0.5972, 0.0971], ["H", "2i", 0.1549, 0.5885, 0.5035], ["H", "2i", 0.202, 0.2554, 0.6355], ["H", "2i", 0.2497, 0.9146, 0.4222], ["H", "2i", 0.3531, 0.2949, 0.2503], ["H", "2i", 0.4243, 0.5186, 0.6628], ["H", "2i", 0.4293, 0.9147, 0.6239], ["H", "2i", 0.4485, 0.8228, 0.2101], ["P", "2i", 0.0337, 0.7189, 0.5158], ["P", "2i", 0.3558, 0.3658, 0.7555], ["P", "2i", 0.4398, 0.8955, 0.7785], ["O", "2i", 0.0035, 0.2406, 0.6408], ["O", "2i", 0.1338, 0.3213, 0.3228], ["O", "2i", 0.1521, 0.8601, 0.5299], ["O", "2i", 0.178, 0.3747, 0.9013], ["O", "2i", 0.2465, 0.9078, 0.9072], ["O", "2i", 0.3362, 0.264, 0.6354], ["O", "2i", 0.401, 0.9895, 0.2388], ["O", "2i", 0.4711, 0.7038, 0.2026], ["O", "2i", 0.4933, 0.2825, 0.1878]], "relaxed_in": "r²SCAN", "starting_structure": "a measured one from the Crystallography Open Database"}, "ground_state": {"method": "r²SCAN", "program": "dft", "energy_above_hull_meV_per_atom": 18, "magnetic_order": "none"}, "notes_on_the_results": {"notes": ["Every transition is moved up by 1.05 eV, which makes the least direct gap 8.34 eV, as in HSE06. That is also its band gap.", "The transition across r²SCAN's least direct gap, at a point near k = (0.17, 0.15, −0.03), is weak: its Kane energy 2|p|²/m is 0.30 eV, as a mean over polarisations. That is summed over the 2 transitions within about 0.03 eV of the lowest. The first transition at that point whose mean Kane energy is 1 eV or more lies 0.53 eV higher.", "Some polarisation reaches 1 per μm at 8.34 eV, and at 8.42 eV all of them do, a spread of 0.08 eV. The first polarisation lies at 38° from c and the last at 23° from a, 78° apart.", "Up to 15 eV, the mean ε₂, smoothed, has peaks of 2.1 at 9.9 eV and 2.3 at 13.9 eV."]}, "run_times": {"this_property": ["HSE06 single point with band energies (42 atoms, 12 k-points, bands at 9 k-points): 59 s on 16 vCPUs (AMD EPYC).", "r²SCAN single point with independent-particle optics, 2 runs (42 atoms, 36 k-points): 19 s (1 k-point for the optics, 88 empty bands) and 5.7 min (132 empty bands) on 16 vCPUs (AMD EPYC).", "Together these used 1.9 vCPU-hours."]}}